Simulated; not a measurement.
{"material": "amorphous SiO₂/largely crystalline HfO₂ with an oxide layer of 50% B and 50% Ra", "family": "dipole layers between amorphous silica and largely crystalline hafnia", "design": {"dopant": "Ra", "codopant": "B", "share": 50}, "added_cations_1e14_per_cm2": {"B": 3.63, "Ra": 3.63}, "method": "Learned potentials made this structure. NEP89 quenched the two films, and PET-MAD relaxed them, and then, with every mass set to 25 u, melted the middle of the stack at 5000 K, held it at 3200 K for 4.5 ps, cooled it to 1400 K in 9 ps and then to 100 K, and relaxed it. r²SCAN at 500 eV (PAW, Γ point, dipole correction) then relaxed it for up to 12 steps, towards 0.12 eV/Å. Atoms tagged 0 stayed where the potentials put them, and those tagged 2 moved as one body. The undoped stacks' and crystalline oxides' values were calculated beforehand in the DFT code, with the same PAW files. A threshold shift is the vacuum step of a blank, which is the same stack with a layer of HfO₂, less this stack's.", "check_against_measurements": "This method missed its check: for six elements, differences between mean shifts were 0.32 V off, where 0.25 was allowed and predicting no change gives 0.44. That supports a large change's direction, and not its size. The other quantities are unchecked. No measured shift was compared for B. No measured shift was compared for Ra.", "limits": "There is no silicon channel, gate metal or fixed charge, and the layer was put at the interface by hand. The potentials have no explicit long-range electrostatics. PET-MAD's energies favour large dipoles more than r²SCAN's do, so it probably exaggerates differences between layers. The slab's free faces can set its gap. The melt's height is fixed by an assumed volume for each oxide, which the added thickness mostly repeats.", "note": "This is one small glass. Its step scatters from glass to glass by 0.6 to 1.2 V, depending on the layer, so only the mean of many is a prediction. A state's shares are as the DFT code divides it among the atoms, and another division would give other shares.", "zero_of_the_shifts": "The blank only adds HfO₂ to HfO₂, which should shift nothing, yet its vacuum step lies 0.26 ± 0.05 V from that of the stack with no layer, for an unknown cause. So the zero of these shifts is unsure by about that much, and those from the blank were mostly more negative than the measured ones.", "threshold_shift_of_all_cells_V": {"mean": -0.933, "standard_error": 0.08, "cells": 128, "mean_from_the_stack_with_no_layer": -0.669}, "r2SCAN": {"vacuum_step_hafnia_less_silica_eV": 0.783, "slab_gap_eV": 3.272, "highest_filled_state_shares": {"Si": 0.0, "O": 0.95, "Hf": 0.05, "Ra": 0.0, "B": 0.0}, "lowest_empty_state_shares": {"Si": 0.31, "O": 0.66, "Hf": 0.0, "Ra": 0.02, "B": 0.01}, "threshold_shift_V": -2.695, "largest_force_left_eV_per_angstrom": 0.499, "dopants": {"B": {"effective_coordination_number": 2.91, "oxygen_bond_angstrom": 1.373, "share_of_its_oxygens_on_Si": 0.5, "share_of_its_oxygens_on_Hf": 0.42}, "Ra": {"effective_coordination_number": 6.69, "oxygen_bond_angstrom": 2.854, "share_of_its_oxygens_on_Si": 0.26, "share_of_its_oxygens_on_Hf": 0.74}}, "Si_O_Si_bridges": 44, "oxygens_on_one_Si": 8, "O_O_bonds": 0}, "structure_from_the_learned_potentials": {"cell_angstrom": [10.5, 10.5, 29.0], "elements": "Si Si O O O O Si Si O Si Si Si O O Si O O O O O Si Si Si O Si Si O O Si Si O Si O O O O O Si Si O O O O O O O O O O O Si O Si O O O Si O O O Si O O O O O O O O Si Si O O O O O O O O Hf Hf O Hf Hf O O Hf O O Hf Hf O O O Hf O O O O O O O Hf O O Hf Hf Hf Hf O O Hf Hf O O O Hf Hf O O O O O O Hf O O Hf Hf O O O O Hf O O Hf O O O Hf O Hf O O O Ra B Ra O O B B O O O Ra O B O Ra O", "tags": "010100010111011111010101011000001110111100011011101101011010000110011010122222112222222112211212121211111112222112212221112122121212211111221111111111111111111111", "positions_angstrom": [[0.085, 1.847, 6.12], [1.122, 8.25, 9.191], [5.733, 1.923, 8.782], [1.671, 2.329, 10.883], [9.48, 2.924, 5.489], [9.494, 8.159, 6.06], [8.336, 3.964, 6.115], [4.21, 9.126, 14.872], [6.788, 7.422, 5.83], [3.201, 2.787, 11.189], [6.772, 2.217, 9.991], [2.274, 8.998, 11.879], [6.843, 3.628, 5.541], [2.964, 6.138, 11.024], [4.319, 7.051, 11.01], [3.186, 3.965, 12.313], [9.771, 6.306, 16.515], [8.187, 9.154, 9.981], [8.656, 5.58, 6.011], [9.467, 0.739, 13.933], [0.212, 9.227, 6.411], [0.328, 3.195, 11.19], [4.4, 2.756, 8.387], [9.994, 2.502, 12.373], [8.275, 7.118, 6.492], [8.66, 7.574, 9.601], [1.806, 9.172, 10.325], [4.267, 8.167, 5.048], [3.259, 9.254, 5.799], [3.869, 7.798, 8.167], [1.657, 8.867, 5.687], [5.261, 3.991, 5.802], [2.884, 1.846, 14.197], [7.966, 6.385, 10.478], [1.789, 5.967, 13.527], [4.216, 2.88, 5.177], [3.773, 8.294, 11.933], [3.6, 0.816, 13.147], [0.558, 7.065, 13.507], [3.784, 3.299, 9.765], [1.594, 2.156, 5.571], [10.28, 0.24, 5.924], [2.362, 7.375, 8.595], [4.708, 7.704, 9.566], [2.667, 8.873, 14.675], [8.092, 7.309, 8.112], [8.285, 1.569, 9.302], [4.735, 10.39, 13.803], [6.865, 3.758, 10.542], [3.715, 9.208, 7.369], [7.032, 5.318, 11.282], [6.848, 0.913, 11.006], [5.203, 6.975, 5.728], [5.576, 6.066, 11.45], [8.313, 3.641, 7.696], [9.438, 0.356, 11.549], [8.244, 0.164, 10.542], [0.012, 2.103, 7.721], [10.282, 7.445, 9.721], [4.516, 6.73, 7.167], [3.172, 1.799, 5.848], [5.078, 5.465, 5.102], [3.427, 1.845, 7.459], [0.794, 4.696, 11.55], [9.921, 3.463, 9.866], [3.462, 0.288, 5.291], [4.916, 3.97, 7.414], [5.216, 7.858, 14.817], [4.526, 9.874, 16.299], [9.313, 2.744, 8.59], [2.204, 5.234, 12.129], [0.502, 9.185, 8.029], [0.431, 2.554, 19.893], [4.268, 4.278, 22.139], [1.792, 2.523, 23.896], [4.601, 6.028, 23.95], [9.85, 2.52, 23.951], [1.792, 6.025, 23.897], [2.357, 10.473, 12.518], [9.222, 6.0, 18.586], [3.158, 9.525, 22.424], [7.041, 9.526, 23.895], [5.746, 7.774, 23.525], [0.494, 4.27, 23.526], [4.268, 0.776, 22.14], [1.74, 7.775, 21.938], [0.493, 7.771, 23.525], [0.161, 0.601, 18.274], [2.954, 4.091, 18.238], [0.496, 0.771, 23.526], [8.409, 9.524, 22.423], [8.07, 7.718, 18.334], [5.673, 5.958, 19.794], [9.52, 0.772, 22.138], [4.218, 2.523, 18.469], [6.991, 7.771, 21.938], [0.498, 9.561, 20.18], [1.792, 9.523, 23.896], [2.717, 8.249, 18.066], [7.042, 6.026, 23.898], [5.612, 9.564, 19.966], [3.009, 9.624, 20.262], [6.686, 4.238, 19.732], [5.576, 2.53, 20.071], [2.935, 2.518, 20.264], [1.83, 7.927, 19.83], [1.749, 4.194, 19.748], [3.157, 6.027, 22.424], [5.743, 0.774, 23.526], [4.6, 9.524, 23.95], [7.038, 2.523, 23.895], [4.247, 9.655, 18.342], [0.069, 4.246, 16.091], [9.851, 6.022, 23.948], [1.741, 4.274, 21.94], [8.153, 9.505, 20.297], [8.407, 2.521, 22.424], [8.408, 6.022, 22.423], [4.598, 2.527, 23.952], [0.048, 7.382, 19.113], [8.249, 4.177, 18.287], [9.66, 2.635, 16.568], [9.518, 4.27, 22.14], [8.182, 0.643, 18.286], [3.158, 2.526, 22.423], [6.99, 0.773, 21.939], [0.331, 4.643, 18.196], [5.743, 4.275, 23.527], [9.414, 2.318, 18.609], [6.988, 4.276, 21.94], [7.739, 4.98, 12.717], [1.741, 0.776, 21.939], [9.519, 7.773, 22.136], [9.543, 9.378, 18.84], [8.146, 2.447, 20.238], [2.53, 6.043, 20.23], [6.744, 0.776, 19.812], [9.909, 8.729, 16.81], [4.269, 7.776, 22.137], [9.85, 9.522, 23.95], [1.608, 0.781, 19.801], [8.213, 5.942, 20.303], [6.586, 7.731, 19.777], [5.506, 8.027, 18.0], [4.022, 2.698, 16.124], [2.904, 0.851, 18.233], [7.112, 8.93, 16.072], [9.634, 1.186, 12.725], [0.982, 0.148, 15.651], [0.996, 8.195, 12.469], [9.293, 4.54, 14.5], [10.17, 7.572, 16.148], [2.963, 2.722, 15.311], [1.815, 3.503, 15.508], [5.692, 3.865, 17.896], [0.319, 7.713, 14.953], [3.971, 6.166, 16.882], [4.153, 1.66, 11.845], [8.914, 5.294, 13.44], [9.637, 6.405, 13.046], [6.761, 2.638, 15.907], [5.543, 0.898, 18.112]]}, "structure_after_r2SCAN": {"cell_angstrom": [10.5, 10.5, 29.0], "elements": "Si Si O O O O Si Si O Si Si Si O O Si O O O O O Si Si Si O Si Si O O Si Si O Si O O O O O Si Si O O O O O O O O O O O Si O Si O O O Si O O O Si O O O O O O O O Si Si O O O O O O O O Hf Hf O Hf Hf O O Hf O O Hf Hf O O O Hf O O O O O O O Hf O O Hf Hf Hf Hf O O Hf Hf O O O Hf Hf O O O O O O Hf O O Hf Hf O O O O Hf O O Hf O O O Hf O Hf O O O Ra B Ra O O B B O O O Ra O B O Ra O", "tags": "010100010111011111010101011000001110111100011011101101011010000110011010122222112222222112211212121211111112222112212221112122121212211111221111111111111111111111", "positions_angstrom": [[0.085, 1.847, 6.12], [1.149, 8.278, 9.246], [5.733, 1.923, 8.782], [1.677, 2.419, 10.826], [9.48, 2.924, 5.489], [9.494, 8.159, 6.06], [8.336, 3.964, 6.115], [3.998, 9.051, 14.607], [6.788, 7.422, 5.83], [3.198, 2.875, 11.171], [6.775, 2.223, 9.982], [2.266, 8.961, 12.1], [6.843, 3.628, 5.541], [2.929, 6.187, 10.983], [4.304, 7.081, 10.966], [3.159, 4.052, 12.288], [9.637, 6.362, 16.331], [8.195, 9.16, 9.97], [8.656, 5.58, 6.011], [9.131, 0.846, 13.884], [0.212, 9.227, 6.411], [0.322, 3.24, 11.178], [4.4, 2.756, 8.387], [9.999, 2.537, 12.358], [8.275, 7.118, 6.492], [8.676, 7.575, 9.598], [1.845, 9.12, 10.394], [4.267, 8.167, 5.048], [3.259, 9.254, 5.799], [3.869, 7.798, 8.167], [1.657, 8.867, 5.687], [5.261, 3.991, 5.802], [2.736, 1.885, 14.07], [7.96, 6.399, 10.467], [1.717, 6.02, 13.486], [4.216, 2.88, 5.177], [3.83, 8.334, 11.84], [3.511, 0.871, 13.053], [0.473, 7.108, 13.464], [3.795, 3.355, 9.738], [1.594, 2.156, 5.571], [10.28, 0.24, 5.924], [2.362, 7.375, 8.595], [4.75, 7.695, 9.516], [2.57, 8.767, 13.878], [8.092, 7.309, 8.112], [8.282, 1.565, 9.27], [4.612, 10.424, 13.754], [6.864, 3.768, 10.498], [3.715, 9.208, 7.369], [6.997, 5.337, 11.239], [6.87, 0.942, 11.008], [5.203, 6.975, 5.728], [5.538, 6.05, 11.379], [8.313, 3.641, 7.696], [9.449, 0.397, 11.525], [8.247, 0.16, 10.547], [0.012, 2.103, 7.721], [10.284, 7.439, 9.684], [4.516, 6.73, 7.167], [3.172, 1.799, 5.848], [5.078, 5.465, 5.102], [3.427, 1.845, 7.459], [0.754, 4.752, 11.516], [9.898, 3.474, 9.858], [3.462, 0.288, 5.291], [4.916, 3.97, 7.414], [5.088, 7.892, 14.699], [3.704, 9.698, 16.073], [9.313, 2.744, 8.59], [2.159, 5.31, 12.096], [0.502, 9.185, 8.029], [0.196, 2.55, 19.703], [4.013, 4.259, 21.946], [1.537, 2.503, 23.704], [4.346, 6.008, 23.758], [9.596, 2.501, 23.759], [1.537, 6.006, 23.705], [2.304, 10.589, 12.321], [8.956, 6.025, 18.377], [2.903, 9.505, 22.231], [6.786, 9.507, 23.703], [5.491, 7.754, 23.333], [0.239, 4.251, 23.334], [4.013, 0.756, 21.947], [1.486, 7.756, 21.745], [0.238, 7.752, 23.332], [-0.099, 0.571, 18.125], [2.726, 4.036, 18.037], [0.242, 0.752, 23.334], [8.154, 9.504, 22.231], [7.817, 7.718, 18.114], [5.473, 5.98, 19.508], [9.266, 0.753, 21.946], [4.027, 2.492, 18.191], [6.736, 7.752, 21.746], [0.242, 9.544, 20.014], [1.537, 9.504, 23.704], [2.479, 8.12, 17.93], [6.787, 6.007, 23.705], [5.323, 9.578, 19.842], [2.74, 9.603, 20.05], [6.476, 4.227, 19.519], [5.342, 2.491, 19.821], [2.709, 2.48, 20.069], [1.555, 7.884, 19.656], [1.547, 4.164, 19.567], [2.902, 6.008, 22.231], [5.488, 0.754, 23.333], [4.345, 9.504, 23.758], [6.784, 2.504, 23.703], [3.908, 9.618, 18.18], [0.001, 4.278, 16.024], [9.596, 6.002, 23.756], [1.486, 4.255, 21.748], [7.888, 9.488, 20.09], [8.152, 2.502, 22.232], [8.153, 6.003, 22.231], [4.343, 2.508, 23.759], [-0.223, 7.398, 18.914], [8.045, 4.162, 18.036], [9.622, 2.643, 16.448], [9.263, 4.25, 21.947], [7.917, 0.645, 18.074], [2.903, 2.507, 22.231], [6.736, 0.754, 21.747], [0.134, 4.707, 18.065], [5.488, 4.256, 23.334], [9.181, 2.284, 18.444], [6.733, 4.256, 21.748], [7.654, 4.997, 12.682], [1.486, 0.757, 21.746], [9.264, 7.754, 21.944], [9.299, 9.352, 18.668], [7.896, 2.449, 20.043], [2.298, 6.014, 20.054], [6.464, 0.747, 19.605], [9.622, 8.796, 16.591], [4.014, 7.756, 21.944], [9.596, 9.502, 23.758], [1.361, 0.776, 19.623], [7.998, 5.896, 20.103], [6.341, 7.781, 19.565], [5.307, 8.17, 17.804], [3.955, 2.758, 15.925], [2.617, 0.856, 18.016], [6.847, 9.347, 15.983], [9.513, 1.261, 12.707], [0.917, 0.177, 15.605], [0.789, 8.158, 12.301], [9.091, 4.495, 14.499], [10.0, 7.637, 15.995], [2.864, 2.781, 15.158], [1.723, 3.556, 15.375], [5.504, 3.882, 17.721], [0.33, 7.806, 14.907], [4.018, 6.078, 16.898], [4.167, 1.766, 11.828], [8.802, 5.29, 13.452], [9.537, 6.403, 13.115], [6.88, 2.975, 15.674], [5.274, 0.778, 17.846]]}, "run_times": ["melt and quench of 2 cells with the learned potential PET-MAD, 64 runs (162 atoms): 3,363 to 5,382 s each on 4 vCPUs (AMD EPYC).", "r²SCAN relaxation, 128 runs (162 atoms): 277 to 1,927 s each on 16 vCPUs (AMD EPYC, Intel Xeon).", "HSE06 single point, 4 runs (162 atoms): 402 to 919 s each on 16 vCPUs (AMD EPYC, Intel Xeon)."]}